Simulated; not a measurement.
{"formula": "Ni2RhTe6", "space_group": "P-31m", "property": "electric field gradients and quadrupole couplings", "method": {"name": "r²SCAN+rVV10", "program": "our DFT code", "known_error": "In our tests on 74 crystals, 83 quadrupole couplings of various elements lay typically 10% from the measured ones, and within 25% four times in five, though small ones can be far off."}, "notes": ["The gradients are for atoms at rest. Vzz is the tensor's principal value of largest size. A coupling is the size of eQVzz/h, for the isotope's tabulated quadrupole moment Q (Stone, IAEA, INDC(NDS)-0833, 2021).", "Spin–orbit coupling is left out, which can move the gradients at and beside Te. In our tests it moved some heavy elements' by next to nothing, and Bi's in Bi₂Se₃ by over half.", "The gradient at Ni is less sure than the known error says. In our repeats of gradients over 0.3 × 10²¹ V/m² that passed our other checks, our DFT code's and VASP's sizes differed by over a quarter at 17 of 48 sites of Ni and 12 of 44 of Ir, against 4% of all others."], "caution": "Some of these results are doubtful; see the notes after them.", "values": {"sites": {"Ni": {"Vzz_1e21_V_per_m2": 1.27, "asymmetry": 0.0, "Vzz_axis": "along c", "isotope": "61Ni", "quadrupole_coupling_size_MHz": 4.96, "highest_NQR_line_MHz": 2.48}, "Rh": {"Vzz_1e21_V_per_m2": 2.56, "asymmetry": 0.0}, "Te": {"Vzz_1e21_V_per_m2": 12.0, "asymmetry": 0.45}}}, "structure": {"cell": {"a": 6.748, "c": 5.298}, "sites": [["Ni", "2c", "1/3", "2/3", 0], ["Rh", "1a", 0, 0, 0], ["Te", "6k", 0.3398, 0, 0.2454]], "relaxed_in": "r²SCAN+rVV10", "starting_structure": "a calculated one from the Alexandria database"}, "ground_state": {"method": "r²SCAN+rVV10", "program": "our DFT code", "energy_above_hull_meV_per_atom": 0, "magnetic_order": "none"}, "notes_on_the_results": {"notes": ["By Löwdin's projections, Ni's d orbitals hold 8.82 electrons, and dxy + dx²−y² − (dxz + dyz)/2 − dz² is −0.02, with z along the axis of Vzz. These counts move charge from anions to cations, so they compare only between sites with like neighbours, and to about 0.03 electron. A positive imbalance makes Vzz more positive, but uneven p orbitals, which aren't counted, often outweigh it.", "At Rh and Te, a coarser mesh of k-points may change the gradient by up to a quarter, or by 0.04 × 10²¹ V/m² where it is small."]}, "run_times": {"this_property": ["Our DFT code, r²SCAN+rVV10 single point with electric field gradients, 2 runs (9 atoms): 13 s (1,200 k-points) and 27 s (2,304 k-points) on 16 vCPUs (AMD EPYC).", "Our DFT code, r²SCAN+rVV10 single point (9 atoms, 640 k-points): 16 s on 16 vCPUs (AMD EPYC).", "Together these used 15 vCPU-minutes."]}}